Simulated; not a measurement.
{"formula": "YSc2", "space_group": "Cm", "property": "plasma frequency and Fermi velocity", "method": {"name": "r²SCAN", "program": "The DFT code and BoltzTraP2 26.3.1", "known_error": "In our tests on 28 metals, its plasma frequencies missed the measured ones by 13% in the median and were mostly too high, most of all in the magnets Fe and FeSn, at 1.7 and 2.6 times the measured."}, "notes": ["BoltzTraP2 interpolated the bands from 357 irreducible k-points. The sums over the Fermi surface are at 300 K, without spin–orbit coupling. The plasma frequency is Drude's, unscreened. All electrons are taken to have one mean free path λ, which isn't calculated. Correlations that make electrons heavier are left out.", "These are the figures of the magnetic order that is given, and can change much with that order.", "The remaining notes are on the crystal's structure and ground state.", "r²SCAN can give a metal moments that are too large, or that the real one lacks, and can choose the wrong order."], "caution": "The crystal's structure or ground state is in some doubt; see the notes after the results.", "structure": {"cell": {"a": 12.521, "b": 3.418, "c": 8.074, "beta": 104.95}, "sites": [["Y", "2a", 0, 0, 0], ["Y", "2a", 0.3278, 0, 0.656], ["Sc", "2a", 0.0538, 0, 0.5966], ["Sc", "2a", 0.3813, 0, 0.2725], ["Sc", "2a", 0.6625, 0, 0.3249], ["Sc", "2a", 0.7198, 0, 0.941]], "relaxed_in": "r²SCAN", "starting_structure": "a calculated one from the Alexandria database"}, "values": {"plasma_frequency_eV": 2.59, "rms_fermi_velocity_1e5_m_per_s": 2.87, "resistivity_times_mean_free_path_1e-16_ohm_m2": 22.1, "lowest_plasma_frequency_eV": 2.31, "highest_plasma_frequency_eV": 2.89, "resistivity_times_mean_free_path_along_best_axis_1e-16_ohm_m2": 18.2, "resistivity_times_mean_free_path_along_worst_axis_1e-16_ohm_m2": 27.3, "spin_polarisation_of_current_percent": 17}, "ground_state": {"method": "r²SCAN", "program": "dft", "energy_above_hull_meV_per_atom": 49, "magnetic_order": "ferromagnetic", "kind_of_order_is_decided_in_this_method": false}, "notes_on_the_results": {"notes": ["The plasma frequency is 2.89 eV at 2° from [10−1], 2.54 along b and 2.31 at 26° from the normal to the ab plane, with a root mean square of 2.59.", "The resistivity times λ is 18.2 × 10⁻¹⁶ Ω m² along [10−1], 22.6 along b and 27.3 at 27° from [101], with a harmonic mean of 22.1.", "The mean plasma frequency is 1.98 eV for the majority spin and 1.67 eV for the minority spin, which add in squares. In these sums the two spins have 0.39 and 0.48 states per eV and atom, with root-mean-square velocities of 3.27 and 2.50 × 10⁵ m/s. With one relaxation time, the current's spin polarisation is 17%, in favour of the majority spin.", "The remaining notes are on the crystal's structure and ground state.", "Another structure of this formula, one from Alexandria in space group C2/m, lies 11 meV per atom below the crystal.", "The magnetic order is undecided, since the lowest states are too close to rank with confidence."]}, "run_times": {"this_property": ["r²SCAN single point with band energies, 3 runs (6 atoms, 540 k-points, spin-polarised): from 45 s (bands at 320 k-points) to 81 s (bands at 138 k-points) on 16 vCPUs, summing to 3.2 min.", "BoltzTraP2, band interpolation and Boltzmann transport, 2 runs (6 atoms, 14 bands): 4 s (138 irreducible k-points) and 5 s (357 irreducible k-points) on 4 vCPUs (Intel Xeon).", "Together these used 52 vCPU-minutes."]}}